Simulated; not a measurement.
{"formula": "Co2NiZn", "space_group": "P4mm", "property": "band gap", "method": {"name": "HSE06, without phonons or spin–orbit coupling", "program": "dft", "known_error": "In our tests HSE06 closed several narrow gaps, of up to 0.3 eV, and an optical one of 0.75 eV. A zero can also be false where the real crystal has a lower symmetry."}, "notes": ["The remaining notes are on the crystal's structure and ground state.", "r²SCAN puts the magnetic metals Cr, Fe and Co too low in energy beside many of their compounds, so one that has been made can seem unstable, most of all where that element is among its competing phases.", "r²SCAN can give a metal moments that are too large, or that the real one lacks, and can choose the wrong order."], "structure": {"cell": {"a": 2.543, "c": 6.976}, "sites": [["Co", "1a", 0, 0, 0], ["Co", "1b", 0.5, 0.5, 0.237], ["Ni", "1a", 0, 0, 0.4767], ["Zn", "1b", 0.5, 0.5, 0.7312]], "relaxed_in": "r²SCAN", "starting_structure": "a calculated one from the Alexandria database"}, "values": {"band_gap_eV": 0.0}, "ground_state": {"method": "r²SCAN", "program": "dft", "energy_above_hull_meV_per_atom": 88, "band_gap_eV": 0.0, "magnetic_order": "antiferromagnetic"}, "run_times": {"this_property": ["HSE06 single point with band energies (8 atoms, 162 k-points, bands at 10 k-points, spin-polarised): 44 s on 16 vCPUs (AMD EPYC).", "HSE06 single point (8 atoms, 162 k-points, spin-polarised): 29 s on 16 vCPUs (AMD EPYC).", "Together these used 19 vCPU-minutes."]}}